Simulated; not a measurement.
{"formula": "Cu3Ag7", "space_group": "Cm", "property": "Bader charges", "method": {"name": "r²SCAN, with Bader's analysis of the density", "program": "our DFT code", "known_error": "In our tests on over 100 crystals, our DFT code's and VASP's mean charges of an element differed by 0.01 e in the median, and by about 0.3 e at most, in perchlorates, where our DFT code's match a calculation with all the electrons."}, "notes": ["Sites are numbered by element in the order of the structure's list, and are given only where an element's atoms differ by 0.05 e or more.", "A Bader charge is not an oxidation state: in a salt it's usually smaller, and in an alloy it also counts how the atoms share the space.", "Our own script averages the atoms' charges, and gives any maximum of the density on a bond between two like atoms of a non-metal or metalloid to those atoms.", "Electrons between the atoms, as in an electride, count as an atom's unless the density has a maximum there."], "values": {"mean_charges_e": {"Cu": 0.07, "Ag": -0.03}, "charges_of_unlike_sites_e": {"Ag1": 0.0, "Ag2": -0.01, "Ag3": -0.07, "Ag4": -0.05, "Ag5": -0.05, "Ag6": -0.02, "Ag7": -0.03}, "mean_basin_volumes_Å3": {"Cu": 12.4, "Ag": 16.9}}, "structure": {"cell": {"a": 19.117, "b": 2.855, "c": 5.77, "beta": 98.7}, "sites": [["Cu", "2a", 0, 0, 0], ["Cu", "2a", -0.0001, 0, 0.5615], ["Cu", "2a", 0.4138, 0, 0.7383], ["Ag", "2a", 0.2037, 0, 0.6277], ["Ag", "2a", 0.2052, 0, 0.1372], ["Ag", "2a", 0.4201, 0, 0.24], ["Ag", "2a", 0.5884, 0, 0.3248], ["Ag", "2a", 0.5985, 0, 0.8308], ["Ag", "2a", 0.8142, 0, 0.9328], ["Ag", "2a", 0.8154, 0, 0.4434]], "relaxed_in": "r²SCAN", "starting_structure": "a calculated one from the Open Quantum Materials Database"}, "ground_state": {"method": "r²SCAN", "program": "our DFT code", "energy_above_hull_meV_per_atom": 63, "magnetic_order": "none"}, "notes_on_the_results": {"notes": ["The remaining notes are on the crystal's structure and ground state.", "Another structure of this formula, one from OQMD in space group P4/mmm, lies 28 meV per atom below the crystal."]}, "run_times": {"this_property": ["Our DFT code, r²SCAN single point with Bader charges (10 atoms, 648 k-points): 52 s on 16 vCPUs (Intel Xeon)."]}}